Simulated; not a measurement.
{"formula": "Mg2Pd2In", "space_group": "Fdd2", "property": "optical response and colour of a metal", "method": {"name": "r²SCAN", "program": "dft", "known_error": "In our tests on 21 metals, its reflectance near 633 nm missed the measured one by 4 percentage points in the median, but by 19 to 28 in copper, TiN and AuAl₂, and in an earlier test by 38 in VN."}, "notes": ["The spectrum is that of independent particles, without local fields or spin–orbit coupling. The free electrons' damping isn't calculated, but taken as 0.1 eV. The transitions between bands are smeared by 0.1 eV, and their lifetimes, which would smooth peaks and dips, are left out.", "A reflectance is a flat surface's at normal incidence, and the colour is that of its mirror reflection in daylight. They and ε are means over polarisations. The film is free-standing and has that mean ε, and the sunlight is AM1.5G. The sphere is far smaller than the wavelength, and a value for a range is a mean over photon energy.", "The lowest plasmon is taken as the first energy at which ε₁ rises through zero with an ε₂ under 2, or under 5 if that zero is sharp. The strongest peak of energy loss can lie far higher. Over 8 eV ε₁ often grazes zero, so the plasmon can be many eV wide, and another zero could have counted. Its energy hasn't been tested against measurement."], "caution": "The crystal's structure or ground state is in some doubt; see the notes after the results.", "structure": {"cell": {"a": 9.899, "b": 13.768, "c": 5.261}, "sites": [["Mg", "16b", 0.0584, 0.2033, 0], ["Pd", "16b", 0.0628, 0.1142, 0.5462], ["In", "8a", 0, 0, 0.1513]], "relaxed_in": "r²SCAN", "starting_structure": "a guess, made by putting other elements into a known structure and scaling its cell"}, "values": {"unscreened_plasma_energy_of_free_electrons_eV": 4.66, "least_unscreened_plasma_energy_over_polarisations_eV": 3.98, "polarisation_of_plasmon_and_onset": "along b", "lowest_plasmon_eV": 11.18, "interband_onset_eV": null, "reflectance_percent": {"450 nm": 63, "550 nm": 69, "633 nm": 71, "650 nm": 71}, "permittivity_at_633_nm": {"ε1": -15, "ε2": 21}, "interband_ε2": {"0.5 eV": 109, "0.75 eV": 49, "1 eV": 29, "1.25 eV": 30, "1.5 eV": 33, "2 eV": 19, "3 eV": 7.8, "5 eV": 5.0}, "plasmonic_quality_−ε1/ε2_at_633_nm": 0.73, "colour_CIELAB": {"L*": 87, "a*": -1, "b*": 5, "C*": 5}, "sunlight_absorbed_by_an_opaque_piece_percent": 31, "daylight_through_a_10_nm_film_percent": 25, "width_of_hyperbolic_range_eV": 0.0, "absorption_of_a_small_sphere_in_water_um2_per_um3": {"400 to 700 nm": 19, "700 to 1350 nm": 4.0}, "mean_interband_ε2_from_800_to_2500_nm": 43}, "ground_state": {"method": "r²SCAN", "program": "dft", "energy_above_hull_meV_per_atom": 95, "magnetic_order": "none"}, "notes_on_the_results": {"notes": ["The free electrons' plasma energy is 4.66 eV (4.0 along a, 5.2 along b and 4.7 along c). The plasmon is given for light polarised along b, where the crystal conducts best. With the transitions between bands, the lowest plasmon lies at 11.18 eV, where that polarisation's ε₁ rises through zero and ε₂, with the free electrons' part, is 1.3.", "For light polarised along b, the ε₂ of the transitions between bands is already over 1 at 0.3 eV, the lowest energy that is looked at, so no onset is given. A clear window, in which it stays under 1 just above the plasmon, is looked for only where the plasmon lies under 5 eV.", "At 633 nm, by axis, ε is −7.9 + 24i along a, −21 + 21i along b and −17 + 17i along c. Depending on the polarisation, it reflects 63% along a, 76% along b and 74% along c, a contrast of 12 points by the unrounded values.", "The absorption of a small sphere of it in water has no strong, clear peak between 0.5 and 5 eV, but rises to 104 μm² per μm³ by 5 eV. The sphere's plasmon needs ε₁ near −3.5 and a small ε₂.", "From 1.07 eV to 1.60 eV, ε₁ is negative for one polarisation and positive for another. But to count as hyperbolic it has to be larger in size than ε₂ in both, and no such range is 0.05 eV wide. Within that stretch it comes nearest at 1.28 eV, where ε is 7.6 + 27i along a, −2.3 + 33i along b and −25 + 34i along c.", "The remaining notes are on the crystal's structure and ground state.", "The crystal's relaxation moved far from the starting structure.", "Another structure of this formula, one built by analogy with a form of Ca₂Pd₂In, in space group R-3m, lies 66 meV per atom below the crystal."]}, "run_times": {"this_property": ["r²SCAN single point with independent-particle optics (10 atoms, 375 k-points, 143 bands, k·p interpolation between the k-points): 5.0 min on 4 vCPUs (Intel Xeon)."]}}